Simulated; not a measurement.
{"formula": "YCd", "space_group": "Pm-3m", "property": "vacancy", "of": {"defect": "Y vacancy", "charge": 0}, "method": {"name": "r²SCAN supercell, relaxed in a fixed cell", "program": "dft", "known_error": "In 25 pure metals the vacancy's energy was 0.3 eV from the measured one on average and up to 1.1 eV off; no alloy or metallic compound was checked, and of magnetic compounds only two oxides, whose O vacancies were 0.3 and 0.9 eV too high."}, "notes": ["It is in a supercell of 54 atoms that repeats every 11.2 Å.", "Its cell was run without spin, so no moment was looked for.", "In the compound the chemical potential of Y is at most its element's, and wherever it is lower, the vacancy costs less by as much."], "values": {"formation_energy_with_its_atom_put_in_its_element_eV": 2.02, "the_same_with_no_atom_moved_eV": 2.08, "element_as": "hcp Y (space group P6_3/mmc, ferromagnetic in r²SCAN, unlike the real metal; the moments lower that metal by about 40 meV per Y atom)", "change_of_net_moment_muB": null}, "structure": {"cell": {"a": 3.737}, "sites": [["Y", "1a", 0, 0, 0], ["Cd", "1b", 0.5, 0.5, 0.5]], "relaxed_in": "r²SCAN", "starting_structure": "a measured one from the Crystallography Open Database"}, "ground_state": {"method": "r²SCAN", "program": "dft", "energy_above_hull_meV_per_atom": 0, "magnetic_order": "none"}, "notes_on_the_results": {"notes": ["Relaxing moves the nearest atoms: 8 Cd by 0.08 Å inwards; 6 Y by 0.04 Å inwards.", "A learned potential (PET-OMat) gave DFT its first guess, and found no other low minimum by pushing the atoms around this vacancy."]}, "run_times": {"this_property": ["The learned potential PET-OMat, relaxations of a supercell with a vacancy (53 atoms, 1 defect position): 40 s on 16 vCPUs (AMD EPYC).", "r²SCAN relaxation in a fixed cell, 2 runs (3×3×3 k-mesh): 17 s (54 atoms, 3 steps) and 20 s (53 atoms, 4 steps) on 16 vCPUs (AMD EPYC).", "r²SCAN single point, 2 runs (2 atoms): 4 s (9×9×9 k-mesh) and 5 s (15×15×15 k-mesh) on 4 vCPUs (AMD EPYC).", "r²SCAN single point, 2 runs (53 atoms): 13 s (3×3×3 k-mesh) and 32 s (5×5×5 k-mesh) on 16 vCPUs.", "Together these used 33 vCPU-minutes.", "Its runs, timed or not, include those on the perfect crystal, but not any shared ones behind its element's energy."]}}